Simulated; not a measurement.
{"formula": "Sr2Pt2Ga", "space_group": "Immm", "property": "optical response and colour of a metal", "method": {"name": "r²SCAN", "program": "dft", "known_error": "In our tests on 21 metals, its reflectance near 633 nm missed the measured one by 4 percentage points in the median, but by 19 to 28 in copper, TiN and AuAl₂, and in an earlier test by 38 in VN."}, "notes": ["The spectrum is that of independent particles, without local fields or spin–orbit coupling. The free electrons' damping isn't calculated, but taken as 0.1 eV. The transitions between bands are smeared by 0.1 eV, and their lifetimes, which would smooth peaks and dips, are left out.", "A reflectance is a flat surface's at normal incidence, and the colour is that of its mirror reflection in daylight. They and ε are means over polarisations. The film is free-standing and has that mean ε, and the sunlight is AM1.5G. The sphere is far smaller than the wavelength, and a value for a range is a mean over photon energy.", "The lowest plasmon is taken as the first energy at which ε₁ rises through zero with an ε₂ under 2, or under 5 if that zero is sharp. The strongest peak of energy loss can lie far higher. Over 8 eV ε₁ often grazes zero, so the plasmon can be many eV wide, and another zero could have counted. Its energy hasn't been tested against measurement."], "caution": "The crystal's structure or ground state is in some doubt; see the notes after the results.", "structure": {"cell": {"a": 4.296, "b": 5.786, "c": 9.537}, "sites": [["Sr", "4i", 0, 0, 0.3072], ["Pt", "4g", 0, 0.2462, 0], ["Ga", "2b", 0, 0.5, 0.5]], "relaxed_in": "r²SCAN", "starting_structure": "a calculated one from the Alexandria database"}, "values": {"unscreened_plasma_energy_of_free_electrons_eV": 3.99, "least_unscreened_plasma_energy_over_polarisations_eV": 2.04, "polarisation_of_plasmon_and_onset": "along a", "lowest_plasmon_eV": 10.67, "interband_onset_eV": null, "reflectance_percent": {"450 nm": 43, "550 nm": 51, "633 nm": 51, "650 nm": 52}, "permittivity_at_633_nm": {"ε1": -2.9, "ε2": 9.0}, "interband_ε2": {"0.5 eV": 64, "0.75 eV": 40, "1 eV": 23, "1.25 eV": 17, "1.5 eV": 14, "2 eV": 8.6, "3 eV": 8.3, "5 eV": 5.6}, "plasmonic_quality_−ε1/ε2_at_633_nm": 0.33, "colour_CIELAB": {"L*": 76, "a*": -3, "b*": 7, "C*": 8}, "sunlight_absorbed_by_an_opaque_piece_percent": 44, "daylight_through_a_10_nm_film_percent": 43, "width_of_hyperbolic_range_eV": 0.0, "absorption_of_a_small_sphere_in_water_um2_per_um3": {"400 to 700 nm": 25, "700 to 1350 nm": 7.5}, "mean_interband_ε2_from_800_to_2500_nm": 29}, "ground_state": {"method": "r²SCAN", "program": "dft", "energy_above_hull_meV_per_atom": 32, "magnetic_order": "none"}, "notes_on_the_results": {"notes": ["The free electrons' plasma energy is 3.99 eV (5.7 along a, 3.3 along b and 2.0 along c). The plasmon is given for light polarised along a, where the crystal conducts best. That polarisation's ε₁ first rises through zero at 3.58 eV, but with an ε₂ of 5.2 that is too damped to count as a plasmon. The lowest zero that is sharp, or has little loss, is the plasmon at 10.67 eV.", "For light polarised along a, the ε₂ of the transitions between bands is already over 1 at 0.3 eV, the lowest energy that is looked at, so no onset is given. A clear window, in which it stays under 1 just above the plasmon, is looked for only where the plasmon lies under 5 eV.", "At 633 nm, by axis, ε is −14 + 6.9i along a, 3.2 + 14i along b and 2.4 + 5.8i along c. Depending on the polarisation, it reflects 81% along a, 45% along b and 27% along c, a contrast of 54 points.", "Between 0.5 and 5 eV, a small sphere of it in water absorbs with its most prominent peak at 4.72 eV, where its cross-section for each volume is 85 μm² per μm³ and ε is −1.8 + 3.0i for the polarisation that absorbs most. The sphere's plasmon needs ε₁ near −3.5 and a small ε₂.", "From 1.14 eV to 5.02 eV, ε₁ is negative for one polarisation and positive for another, and that is the widest of several such stretches. But to count as hyperbolic it has to be larger in size than ε₂ in both, and no such range is 0.05 eV wide. Within that stretch it comes nearest at 2.85 eV, where ε is −3.3 + 3.7i along a, −0.72 + 17i along b and 3.9 + 4.4i along c.", "The remaining notes are on the crystal's structure and ground state.", "The crystal lies 32 meV per atom above another structure of this formula, one built by analogy with a form of Sr₂Pt₂In, in space group C2/c."]}, "run_times": {"this_property": ["r²SCAN single point with independent-particle optics (5 atoms, 576 k-points, 288-point k-mesh for the optics, 90 bands, k·p interpolation between the k-points): 58 s on 4 vCPUs (AMD EPYC)."]}}